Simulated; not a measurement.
{"material": "P-3m1 PdTe₂(0001) on Pm-3m TbMg(111)", "family": "joints between two conductors", "design": {"substrate": "TbMg", "film": "PdTe2", "fit": 1}, "method": "One abrupt interface between two stoichiometric slabs in vacuum, at 0 K, with the film strained to the substrate. Each crystal was relaxed beforehand in r²SCAN+rVV10 in VASP. The learned potential PET-MAD ranked its faces and endings, and with D3 chose the arrangement, and but for a ferromagnet set the film's thinning and inner displacements and each slab's far face, which DFT holds as they are. r²SCAN+rVV10 in our DFT code (PAW, 480 eV, dipole correction) relaxed up to 6 Å on each side of the interface, and the same atoms of each slab alone, for up to three pairs of endings. The values are those of the pair with the highest work of separation less what its two cuts cost in the potential.", "check_against_measurements": {"summary": "The works were compared with published values for 30 pairs. The 6 pairs of solid elements, whose values rest on estimated surface energies, were 0.27 J/m² off (root mean square), but the 24 of a metal on a carbide, nitride or boride, mostly measured as liquid drops and then raised by 28% (the median by which the solid metals' calculated surface energies exceed their liquids' measured surface tensions), were 1.3 J/m² too high on average, and their differences hardly beat predicting none (1.15 against 1.26 J/m²). The work functions of 41 faces, nearly all of elements, were 0.31 eV off, and 0.11 eV too low on average. Works between other compounds, and the distance, are unchecked. About a fifth of the library was added after this comparison: most of its magnets, ordered alloys and semimetals, every crystal of over 24 atoms, and those with Pr, Nd or a noble gas.", "properties": {"work of separation": {"bar": "missed, with an error in a change of 1.18 J/m², against a bar of 0.45 and 1.44 for predicting no change", "least_change_taken_as_resolved": "1.45 J/m²"}, "contact potential": {"bar": "missed, with an error in a change of 0.41 eV, against a bar of 0.30 and 0.82 for predicting no change", "least_change_taken_as_resolved": "0.45 eV"}}}, "warnings": ["The 4f electrons of Tb are held in the core, as for a trivalent atom.", "Nothing tests whether the two crystals would react, or whether this interface could be grown. Other faces, endings or oxygen contents can give very different values."], "caution": "Some of these results are doubtful; see the notes after them.", "substrate": {"formula": "TbMg", "space_group": "Pm-3m", "lattice_lengths_A": [3.788, 3.788, 3.788], "face": "(111)", "cells_in_the_ending": 1, "outer_planes_before_relaxing": "Tb, Mg at 1.1 Å, Tb at 2.2 Å", "bare_work_function_eV": 2.76}, "film": {"formula": "PdTe2", "space_group": "P-3m1", "lattice_lengths_A": [4.056, 4.056, 5.169], "face": "(0001)", "cells_in_the_ending": 1, "outer_planes_before_relaxing": "Te, Pd at 1.4 Å, Te at 2.7 Å", "bare_work_function_eV": 4.88}, "fit": "7 cells of PdTe₂(0001) on 4 of TbMg(111), with [1-540] along [10-1], in 99.4 Å² and 111 atoms; the film is strained by −0.1% and −0.1% in the plane and +0.4% along its normal", "values": {"work_of_separation_J_per_m2": 2.86, "shortest_distance_across_A": 2.82, "contact_potential_eV": 2.12}, "standard_errors": {}, "definitions": {"work_of_separation_J_per_m2": "The energy to part the interface into two relaxed slabs, with the film still strained.", "shortest_distance_across_A": "The shortest distance between an atom of the substrate and one of the film.", "contact_potential_eV": "The film's work function less the substrate's, on the bare faces that join."}, "search": ["the learned potential PET-MAD, with D3's dispersion, relaxed 32 placings of 2 pairs of endings, and has a work of separation of 2.81 J/m² for this one", "TbMg ends, before relaxing and in one cell of its face, in Tb, Mg at 1.1 Å, Tb at 2.2 Å", "PdTe₂ ends, before relaxing and in one cell of its face, in Te, Pd at 1.4 Å, Te at 2.7 Å", "the potential has no spin, and was given Y in place of Tb"], "other_endings": [], "bonding": "shortest distance across 2.82 Å (Te–Mg, the film's atom first); contacts within 1.17 times their covalent radii and 0.7 Å of both atoms' shortest: Te–Mg 6.0 per nm² at 2.82–3.16 Å, Te–Tb 21.1 per nm² at 2.89–3.48 Å, Pd–Tb 6.0 per nm² at 3.20–3.56 Å", "structure": {"cell_A": [[10.715, 0.0, 0.0], [-5.358, 9.28, 0.0], [0.0, 0.0, 40.32]], "symbols": "Mg Tb Mg Tb Mg Tb Mg Tb Mg Tb Mg Tb Mg Tb Mg Tb Mg Tb Mg Tb Mg Tb Mg Tb Mg Tb Mg Tb Mg Tb Mg Tb Mg Tb Mg Tb Mg Tb Mg Tb Mg Tb Mg Tb Mg Tb Mg Tb Te Pd Te Te Pd Te Te Pd Te Te Pd Te Te Pd Te Te Pd Te Te Pd Te Te Pd Te Te Pd Te Te Pd Te Te Pd Te Te Pd Te Te Pd Te Te Pd Te Te Pd Te Te Pd Te Te Pd Te Te Pd Te Te Pd Te Te Pd Te Te Pd Te", "substrate_atoms": 48, "positions_from_the_learned_potential_A": [[0.0, 3.09, 6.77], [2.68, 1.54, 7.81], [5.36, 9.27, 8.58], [-0.0, 3.09, 9.82], [2.68, 1.55, 10.99], [0.0, -0.0, 12.01], [0.0, 3.09, 13.11], [2.68, 1.59, 14.29], [5.35, 9.22, 15.29], [-0.05, 3.0, 16.29], [2.66, 1.94, 17.78], [5.31, 8.94, 18.63], [-2.68, 7.73, 6.77], [-0.0, 6.18, 7.81], [8.04, 4.63, 8.58], [-2.68, 7.73, 9.82], [0.0, 6.19, 10.99], [-2.68, 4.64, 12.01], [-2.68, 7.73, 13.11], [-0.0, 6.15, 14.16], [-2.69, 4.73, 15.6], [-2.68, 7.96, 16.44], [-0.08, 6.12, 17.18], [-2.66, 4.62, 19.61], [5.36, 3.09, 6.77], [8.04, 1.54, 7.81], [0.0, 9.27, 8.58], [5.36, 3.09, 9.82], [8.04, 1.55, 10.99], [5.36, -0.0, 12.01], [5.36, 3.09, 13.11], [8.03, 1.58, 14.23], [0.01, 9.21, 15.34], [5.38, 2.98, 16.27], [8.0, 1.55, 17.57], [0.01, 8.99, 18.74], [2.68, 7.73, 6.77], [5.36, 6.18, 7.81], [2.68, 4.63, 8.58], [2.68, 7.73, 9.82], [5.36, 6.19, 10.99], [2.68, 4.64, 12.01], [2.68, 7.73, 13.11], [5.36, 6.15, 14.16], [2.68, 4.68, 15.6], [2.69, 7.82, 16.31], [5.46, 6.07, 17.16], [2.7, 5.57, 18.96], [-1.55, 8.31, 33.55], [0.74, 7.87, 32.17], [-0.79, 6.1, 30.83], [-1.55, 8.31, 28.36], [0.74, 7.87, 26.99], [-0.79, 6.1, 25.62], [-1.51, 8.2, 23.2], [0.8, 7.9, 21.88], [-0.12, 6.16, 20.02], [0.74, 1.68, 33.55], [3.04, 1.24, 32.17], [-3.85, 8.75, 30.83], [0.74, 1.68, 28.36], [3.04, 1.24, 26.99], [-3.85, 8.75, 25.62], [0.62, 1.61, 23.12], [3.16, 1.13, 22.01], [-2.72, 8.94, 19.64], [5.33, 6.98, 33.55], [-3.08, 6.54, 32.17], [6.1, 4.77, 30.83], [5.34, 6.99, 28.36], [-3.08, 6.54, 26.99], [6.1, 4.78, 25.62], [5.17, 7.17, 23.24], [-3.26, 6.73, 21.87], [5.53, 6.18, 20.0], [-2.32, 4.33, 33.55], [-0.02, 3.89, 32.17], [9.16, 2.12, 30.83], [-2.32, 4.33, 28.36], [-0.02, 3.89, 26.99], [9.16, 2.12, 25.62], [-2.31, 4.33, 22.65], [0.17, 3.9, 21.7], [-0.53, 2.51, 19.22], [7.63, 0.35, 33.55], [4.57, 9.19, 32.17], [3.04, 7.42, 30.83], [7.63, 0.36, 28.36], [4.57, 9.2, 26.99], [3.04, 7.43, 25.62], [7.47, 0.45, 23.26], [9.69, 0.03, 21.87], [2.68, 8.54, 19.73], [1.51, 5.66, 33.55], [3.8, 5.21, 32.17], [2.27, 3.45, 30.83], [1.51, 5.66, 28.36], [3.81, 5.22, 26.99], [2.27, 3.45, 25.62], [1.59, 5.69, 23.31], [3.85, 5.23, 21.97], [2.56, 3.27, 20.7], [4.57, 3.01, 33.55], [6.87, 2.56, 32.17], [5.33, 0.79, 30.83], [4.57, 3.01, 28.36], [6.87, 2.57, 26.99], [5.34, 0.8, 25.62], [4.67, 2.93, 23.33], [6.74, 2.46, 21.75], [5.82, 2.59, 19.23]], "relaxed_positions_A": [[0.0, 3.09, 6.77], [2.68, 1.54, 7.81], [5.36, 9.27, 8.58], [-0.0, 3.09, 9.82], [2.68, 1.55, 10.99], [0.0, 0.0, 12.01], [0.0, 3.09, 13.11], [2.7, 1.56, 14.29], [5.37, 9.23, 15.28], [-0.05, 2.97, 16.26], [2.67, 1.88, 17.71], [5.35, 8.95, 18.61], [-2.68, 7.73, 6.77], [-0.0, 6.18, 7.81], [8.04, 4.63, 8.58], [-2.68, 7.73, 9.82], [0.0, 6.19, 10.99], [-2.68, 4.64, 12.01], [-2.68, 7.73, 13.11], [0.02, 6.18, 14.15], [-2.68, 4.73, 15.54], [-2.65, 7.96, 16.4], [-0.09, 6.06, 17.18], [-2.65, 4.63, 19.64], [5.36, 3.09, 6.77], [8.04, 1.54, 7.81], [0.0, 9.27, 8.58], [5.36, 3.09, 9.82], [8.04, 1.55, 10.99], [5.36, 0.0, 12.01], [5.36, 3.09, 13.11], [8.04, 1.54, 14.22], [0.03, 9.22, 15.3], [5.41, 2.95, 16.26], [8.01, 1.57, 17.52], [0.03, 8.99, 18.64], [2.68, 7.73, 6.77], [5.36, 6.18, 7.81], [2.68, 4.63, 8.58], [2.68, 7.73, 9.82], [5.36, 6.19, 10.99], [2.68, 4.64, 12.01], [2.68, 7.73, 13.11], [5.34, 6.18, 14.15], [2.68, 4.66, 15.55], [2.71, 7.81, 16.3], [5.53, 6.02, 17.19], [2.73, 5.54, 18.97], [-1.59, 8.32, 33.61], [0.7, 7.88, 32.24], [-0.83, 6.11, 30.89], [-1.59, 8.33, 28.43], [0.7, 7.88, 27.05], [-0.83, 6.12, 25.68], [-1.48, 8.21, 23.22], [0.83, 7.89, 21.93], [-0.09, 6.19, 20.0], [0.7, 1.69, 33.61], [3.0, 1.25, 32.24], [-3.89, 8.76, 30.89], [0.7, 1.7, 28.43], [3.0, 1.26, 27.05], [-3.89, 8.77, 25.68], [0.48, 1.58, 23.13], [3.07, 1.14, 22.1], [-2.68, 9.0, 19.67], [5.3, 7.0, 33.61], [-3.12, 6.56, 32.24], [6.06, 4.79, 30.89], [5.3, 7.0, 28.43], [-3.12, 6.56, 27.05], [6.06, 4.79, 25.68], [5.19, 7.08, 23.38], [-3.28, 6.85, 21.86], [5.53, 6.21, 20.03], [-2.36, 4.35, 33.61], [-0.06, 3.9, 32.24], [9.12, 2.13, 30.89], [-2.36, 4.35, 28.43], [-0.06, 3.91, 27.05], [9.12, 2.14, 25.68], [-2.38, 4.42, 22.64], [0.09, 3.9, 21.75], [-0.54, 2.52, 19.18], [7.59, 0.37, 33.61], [4.53, 9.21, 32.24], [3.0, 7.44, 30.89], [7.59, 0.37, 28.43], [4.53, 9.21, 27.05], [3.0, 7.44, 25.68], [7.42, 0.5, 23.26], [9.62, -0.12, 21.99], [2.7, 8.56, 19.69], [1.47, 5.67, 33.61], [3.76, 5.23, 32.24], [2.23, 3.46, 30.89], [1.47, 5.68, 28.43], [3.77, 5.23, 27.05], [2.23, 3.47, 25.68], [1.58, 5.66, 23.32], [3.84, 5.23, 22.03], [2.47, 3.3, 20.79], [4.53, 3.02, 33.61], [6.83, 2.58, 32.24], [5.3, 0.81, 30.89], [4.53, 3.02, 28.43], [6.83, 2.58, 27.05], [5.3, 0.81, 25.68], [4.63, 2.91, 23.35], [6.69, 2.52, 21.78], [5.8, 2.6, 19.22]], "largest_force_eV_per_A": 0.047}, "notes_on_the_results": {"known_limit": "The crystals have begun to react or mix, which the values include, where atoms have lost at least half of their shortest bonds to their own crystal and are bonded to the other: 2 Te of PdTe₂ (from Pd to Mg). Where our DFT code holds a lanthanide's 4f shell in the core, it uses pslibrary's PAW files with an added f projector. That projector was set by agreement with VASP, so a repeat in VASP isn't wholly independent.", "warnings": ["The interface has rearranged, moving an atom of Te in PdTe₂ by 2.2 Å. The work includes that, and another search could end elsewhere."]}, "run_times": ["structure search with the learned potential PET-MAD and D3 (111 atoms): 274 s on 16 vCPUs (AMD EPYC).", "r²SCAN+rVV10 relaxation of a slab in our DFT code, 3 runs (48 to 111 atoms): 27 to 219 s each on 16 vCPUs (AMD EPYC).", "r²SCAN+rVV10 single point of a slab in our DFT code, 3 runs (48 to 111 atoms): 42 to 547 s each on 16 vCPUs (AMD EPYC, Intel Xeon)."]}